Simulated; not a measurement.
{"formula": "CsSb2F7", "space_group": "C2/c", "property": "electric field gradients and quadrupole couplings", "method": {"name": "r²SCAN", "program": "dft", "known_error": "In our tests on 74 crystals, 83 quadrupole couplings of various elements lay typically 10% from the measured ones, and within 25% four times in five, though small ones can be far off."}, "notes": ["The gradients are for atoms at rest. Vzz is the tensor's principal value of largest size. A coupling is the size of eQVzz/h, for the isotope's tabulated quadrupole moment Q (Stone, IAEA, INDC(NDS)-0833, 2021). A site's number counts its element's sites in the structure's order.", "Spin–orbit coupling is left out, which can move the gradients at and beside Sb. In our tests it moved some heavy elements' by next to nothing, and Bi's in Bi₂Se₃ by over half.", "The remaining notes are on the crystal's structure and ground state.", "The gap of a halide in r²SCAN is typically 25 to 35% too narrow, by our tests."], "caution": "The crystal's structure or ground state is in some doubt; see the notes after the results.", "values": {"sites": {"Cs": {"Vzz_1e21_V_per_m2": 3.84, "asymmetry": 0.25, "isotope": "133Cs", "quadrupole_coupling_size_MHz": 0.319, "highest_NQR_line_MHz": 0.068}, "Sb": {"Vzz_1e21_V_per_m2": -35.6, "asymmetry": 0.07, "Vzz_axis": "at 50° to its shortest bond (to F)", "isotope": "121Sb", "quadrupole_coupling_size_MHz": 468, "highest_NQR_line_MHz": 140}, "F1": {"Vzz_1e21_V_per_m2": 10.9, "asymmetry": 0.12}, "F2": {"Vzz_1e21_V_per_m2": 10.3, "asymmetry": 0.18}, "F3": {"Vzz_1e21_V_per_m2": 12.4, "asymmetry": 0.17}, "F4": {"Vzz_1e21_V_per_m2": 12.3, "asymmetry": 0.18}}}, "structure": {"cell": {"a": 19.683, "b": 5.411, "c": 7.11, "beta": 83.63}, "sites": [["Cs", "4e", 0, 0.7829, 0.25], ["Sb", "8f", 0.1656, 0.256, 0.2357], ["F", "4c", 0.25, 0.25, 0], ["F", "8f", 0.07, 0.3117, 0.3514], ["F", "8f", 0.1182, 0.1253, 1.0313], ["F", "8f", 0.1606, 0.4064, 0.6473]], "relaxed_in": "r²SCAN", "starting_structure": "a calculated one from the Materials Project"}, "ground_state": {"method": "r²SCAN", "program": "dft", "energy_above_hull_meV_per_atom": 20, "magnetic_order": "none"}, "notes_on_the_results": {"notes": ["Among the atoms of Sb, Vzz lies along 2 different directions.", "By Löwdin's projections, Sb's p orbital along the axis of Vzz holds 0.70 electrons, and the two across it 0.41 each on average. These counts move charge from anions to cations, so they compare only between sites with like neighbours, and to about 0.03 electron. In our tests such counts followed large changes of a gradient, but not always those of about 10%.", "The remaining notes are on the crystal's structure and ground state.", "The crystal's relaxation moved far from the starting structure.", "The crystal lies 20 meV per atom above another structure of this formula, a measured one (COD 4343796) in space group C2/c too but with its atoms arranged differently."]}, "run_times": {"this_property": ["r²SCAN single point with electric field gradients (20 atoms, 120 k-points): 11 s on 16 vCPUs (AMD EPYC).", "r²SCAN single point (20 atoms, 120 k-points): 27 s on 16 vCPUs (Intel Xeon).", "Together these used 10 vCPU-minutes."]}}